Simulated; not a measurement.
{"formula": "LiH", "space_group": "Fm-3m", "property": "sound speeds, the Debye temperature, and rough estimates of the thermal conductivity", "method": {"name": "Christoffel's equation for sound, starting from the crystal as relaxed in PBEsol", "program": "dft", "run_in": "PBEsol", "by_quantity": ["Debye temperature, longitudinal speed of sound, transverse speed of sound: PBEsol, from the elastic constants"], "in_general": "The elastic constants, from strained cells in the ground state's own method, give the speeds and the Debye temperature. Cahill's model gives the conductivity of a glass, and Slack's formula a rough one for the crystal, with no scattering calculated and the anharmonicity guessed from Poisson's ratio. In our test on 51 measured crystals, with r²SCAN's elastic constants, Slack's was typically off by a factor of 2.6, either way. The ground state's own program gives the stresses. Our own scripts fit the elastic constants to them, and apply the published formulas."}, "values": {"longitudinal_sound_speed_of_a_polycrystal_in_km/s": 10.75, "shear_sound_speed_of_a_polycrystal_in_km/s": 7.31, "Debye_mean_of_the_sound_speeds_in_km/s": 7.97, "highest_sound_speed_in_any_direction_in_km/s": 11.01, "lowest_sound_speed_in_any_direction_in_km/s": 6.91, "acoustic_impedance_of_a_polycrystal_in_MRayl": 9.0, "Debye_temperature_from_the_elastic_constants_in_K": 1192, "least_lattice_thermal_conductivity_at_300_K_by_Cahill's_model_in_W/(m_K)": 1.9, "lattice_thermal_conductivity_at_300_K_by_Slack's_formula_in_W/(m_K)": 120.1}, "structure": {"cell": {"a": 3.979}, "sites": [["Li", "4a", 0, 0, 0], ["H", "4b", 0.5, 0.5, 0.5]], "relaxed_in": "PBEsol", "starting_structure": "a measured one, of the deuterated compound, from the Crystallography Open Database"}, "notes_on_the_results": {"notes": ["Sound, from the elastic constants by the DFT code's PBEsol: in a polycrystal 10.75 km/s lengthwise and 7.31 in shear, from a bulk modulus of 37.1 GPa, a shear modulus of 44.8 GPa and a density of 0.84 g/cm³. Its acoustic impedance is 9.0 MRayl.", "The three waves' speeds in km/s are 10.39, 7.60 and 7.60 along a. Over all directions they range from 6.91 to 11.01.", "Debye temperature: 1192 K, from a mean speed of 7.97 km/s, which is over the single crystal's directions and weights the slowest waves most.", "Cahill's model gives 1.90 W/(m K) at 300 K for the conductivity that its lattice would have as a glass, which is roughly the least that it could have.", "Slack's formula gives 120 W/(m K) at 300 K, for 2 atoms in the primitive cell and a Grüneisen parameter of 0.89, which is only guessed from Poisson's ratio, 0.07. No scattering of phonons was calculated."]}, "run_times": {"this_calculation": ["PBEsol relaxation in a fixed cell for the elastic constants, 2 runs (2 atoms, 10×10×10 k-mesh, 1 step): 1 s each on 4 vCPUs (Intel Xeon)."]}}